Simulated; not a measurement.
{"defect": "Ga in place of Si", "place": "5.7 Å into the amorphous SiO₂ from interface 1, amorphous InGaZnO₄ under amorphous SiO₂", "stack": "amorphous SiO₂ on amorphous InGaZnO₄", "series": ["Ga on the Si site of amorphous SiO₂ in a stack of amorphous SiO₂ on amorphous InGaZnO₄, by its depth at interface 1, amorphous InGaZnO₄ under amorphous SiO₂"], "model": "The clean cell has 245 atoms and is 11.0 × 11.0 Å in the plane. It repeats 14 Å of amorphous InGaZnO₄ and 12 Å of amorphous SiO₂, with no vacuum. The periodic stack has 14 Å of amorphous InGaZnO₄ and 12 Å of amorphous SiO₂, with two abrupt interfaces and no hydrogen. Both glasses were melted and quenched together, with walls to keep their cations from mixing, on the learned potential NEP89, and then annealed on the learned potential PET-MAD, while a restraint kept the layers from polarising along the normal. This one was chosen from 8 that r²SCAN relaxed, by their energies, gaps, built-in fields and odd coordinations. r²SCAN aged it by keeping whichever of 644 local disturbances lowered it, and relaxed its atoms and its period at a fixed area. The disorder of so small a cell leaves a built-in field of about 0.6 V/nm in the amorphous SiO₂, in r²SCAN. It is one model of many possible local structures.", "method": "Plane-wave PAW DFT in our DFT code, with waves that fade out about a cutoff of 510 eV and end at 561, the one k-point (¼, ¼, ¼) and 0.01 eV of Gaussian smearing. The meta-GGA r²SCAN and the screened hybrid HSE06 each relaxed all the atoms, at a fixed lattice. The learned potential PET-MAD, which knows no charge, relaxed 48 starts near this site and proposed 12 forms. Rough neutral single points, and then the relaxed states' orbitals, suggested which charges could be stable with the Fermi level between about -0.8 and 4.2 eV on HSE06's scale below. No charge past ±4 was tried, nor past ±2 in a cell that differs from the clean one only by an O atom or an added H. r²SCAN relaxed the likeliest forms, and some that were built by rule, with the charge +1, 0 or −1. In each charge that it held, it also relaxed any new form among the lowest two that another learned potential found from those forms and 32 or more distortions. That search had two rounds, whose starts and forms are counted together, repeats included. The second had more and other distortions, and handed up to twice as many forms to r²SCAN. HSE06 relaxed the lowest of them and further starts, with the charge +1, 0 or −1. Each charge's lowest state was then solved again, in every functional, with a free spin and a search for lower electronic states. A charge counts only if it stays at the defect. Its periodic images are removed by this study's own solution of Komsa and Pasquarello's model, with a Gaussian charge and a fitted dipole between layers of calculated permittivity, lined up at the far atoms. As a check, HSE06 relaxed each state again in a cell of twice the area, without that search. A layer's band edges are calculated apart, in the same functional on a k-mesh, and lined up by the potential at its inner atoms. They are the bulk material's, and lack a thin layer's confinement, though a monolayer's are those of the lone sheet. A crystal's have r²SCAN's shift from spin–orbit coupling, which nothing else has, and a glass's lie in the tails of its bands. No energy has vibrations or temperature.", "known_errors": "Against 10 measured levels of dangling bonds at Si and SiC under SiO₂, HSE06 was 0.58 eV off on average (28% of the gap). That failed our check, as it did no better between like cases than predicting no change. On Si its +1/0 levels were on average 0.31 eV too low (28%), and its 0/−1 levels 0.13 eV too high (12%). On SiC those of a C adatom over a second-layer C, which may not be the measured centre, were 2.01 eV too high (62%). Against 46 measured levels of main-group defects in bulk crystals, placed in the middle of such stacks' channels, HSE06 gave a value for 43, and was 0.13 eV off on average (7% of the gap). That missed our marks, but beat predicting no change between like cases. Against 24 measured levels of transition metals placed likewise, HSE06 was 0.18 eV off on average (13% of the gap). That passed our check. Against 9 measured levels in insulators, which are less surely assigned, HSE06 gave a value for 7, and was 0.54 eV off on average (8% of the insulator's calculated gap), mostly too low. That missed our marks, but beat predicting no change between like cases. Against 36 measured valence offsets at insulators, HSE06 was 0.73 eV off on average (36% of their size), mostly too low. That missed our marks, but beat predicting no change between like cases. HSE06's isotropic hyperfine couplings were a median of 22% from 9 measured ones. That missed our marks, but beat predicting no change between like cases. This stack's HSE06 barrier for holes from amorphous InGaZnO₄ into amorphous SiO₂, as a mean over its interfaces, is 0.81 eV (51%) under one laboratory's measurement. A 4×4 k-mesh moved r²SCAN's formation energies of seven defects by up to 0.03 eV (about 1%) in a stack on Si that is 12 Å wide, and a Si vacancy's by 0.18 eV (about 5%) in one of 11 Å. The search for forms had one round unless the method says two, and it can miss a lower one, above all in a glass. After one round, a harder search put some charge over 0.1 eV lower in r²SCAN in 18 of 70 random defects, by 0.55 eV on average (19% of those formation energies) and up to 1.3. After two, a third round did so in 8 of 50 others, by 0.47 eV on average (23% of those formation energies) and up to 1.0. A state with fewer than two unpaired electrons had our DFT code's light search for lower electronic states, and its standard one lowered none of 180 such states. In 139 defects, VASP's r²SCAN levels on the same structures differed by 0.02 eV on average (0.8% of the first layer's HSE06 gap).", "notes": ["In HSE06's charge +1 the stack's own anions have bonded to each other (O77–O80), which takes two holes. A level that makes such a bond may be the stack's own, and the search reaches it beside only some defects.", "The defect may have further levels in its own layer's wider gap, since a charge whose orbital lies in the bands of amorphous InGaZnO₄ can't be kept on it here."], "conventions": "Edges, levels and orbitals count from each functional's own valence edge of amorphous InGaZnO₄, where that layer comes nearest to the defect. A formation energy has the Fermi level there, and exchanges atoms with α-Ga and Si. A solid element has its r²SCAN structure, a dense k-mesh, and no spin unless it's Cr, Mn, Fe, Co or Ni. A hybrid's energy for a metal is a doubtful zero, as the program often warned there of an unstable state, and its search lowered Co and Ni by 0.1 to 0.3 eV an atom. Atoms keep their numbers in the clean stack. The near atoms' places count from the defect's centre, with z across the layers. Each is at its periodic image nearest that, so a bond may cross the cell's edge. An IAO charge is an atom's charge in our DFT code's intrinsic atomic orbitals. A distortion includes any shift of whole layers against each other, which so small a cell can exaggerate.", "the_site_in_the_clean_stack_in_HSE06": {"atoms": [{"atom": "Si159", "bonds_angstrom": ["O 1.600", "O 1.608", "O 1.615", "O 1.619"], "bond_angles_degrees": [107.3, 107.9, 108.3, 110.4, 111.0, 111.7], "iao_charge": 1.84}]}, "band_edges_eV": {"HSE06": {"amorphous InGaZnO₄": {"valence": 0.0, "conduction": 2.62}, "amorphous SiO₂": {"valence": -0.76, "conduction": 6.72}}, "HISS": {"amorphous InGaZnO₄": {"valence": 0.0, "conduction": 3.55}, "amorphous SiO₂": {"valence": -0.91, "conduction": 7.63}}, "TASK": {"amorphous InGaZnO₄": {"valence": 0.0, "conduction": 2.47}, "amorphous SiO₂": {"valence": -0.97, "conduction": 7.53}}, "r²SCAN": {"amorphous InGaZnO₄": {"valence": 0.0, "conduction": 1.51}, "amorphous SiO₂": {"valence": -0.79, "conduction": 5.57}}}, "lowest held charges as the Fermi level rises through the gap of amorphous InGaZnO₄": {"HSE06": ["+1", "0", "−1"], "HISS": ["+1", "0", "−1"], "TASK": ["−1"], "r²SCAN": ["−1"]}, "charge_transition_levels": [{"charges": "+1/0", "eV": {"HSE06": 0.04, "HISS": 0.52, "TASK": -1.42}, "against amorphous InGaZnO₄": {"in the gap": ["HSE06", "HISS"], "under the valence edge": ["TASK"]}, "in_HSE06": {"both_charges_can_be_the_lowest": true, "mass_weighted_distortion_angstrom_root_u": 7.0, "note": "The two charges differ in their bonds, so the distortion and any relaxation energy include that rebonding, which may have a barrier.", "from the edges of amorphous InGaZnO₄, eV": {"over_valence": 0.04, "under_conduction": 2.58}, "from the edges of amorphous SiO₂, eV": {"over_valence": 0.8, "under_conduction": 6.67}, "eV in a cell of twice the area": -0.02}}, {"charges": "0/−1", "eV": {"HSE06": 0.71, "HISS": 1.11, "TASK": -0.3}, "against amorphous InGaZnO₄": {"in the gap": ["HSE06", "HISS"], "under the valence edge": ["TASK"]}, "in_HSE06": {"both_charges_can_be_the_lowest": true, "from the edges of amorphous InGaZnO₄, eV": {"over_valence": 0.71, "under_conduction": 1.91}, "from the edges of amorphous SiO₂, eV": {"over_valence": 1.47, "under_conduction": 6.01}, "at the fixed atoms of charge 0": {"vertical_level_eV": 2.53, "relaxation_energy_eV": 1.82}, "eV in a cell of twice the area": 0.7}}], "U = E(q+1) + E(q−1) − 2E(q), in eV, by q": {"0": {"HSE06": 0.67, "HISS": 0.59, "TASK": 1.12}}, "charge_states": [{"charge": "+1", "formation_energy_eV": {"HSE06": 6.38, "HISS": 6.29}, "in_HSE06": {"net_spin_moment_mu_B": 0, "atoms": [{"atom": "Ga246", "bonds_angstrom": {"O97": 1.704, "O215": 1.715, "O77": 2.008, "O80": 2.081}, "bond_angles_degrees": [42.0, 103.8, 104.2, 109.2, 109.3, 144.3], "iao_charge": 1.31}], "new_bonds_angstrom": {"O77–O80": 1.47, "O77–Ga246": 2.01, "O80–Ga246": 2.08, "O97–Ga246": 1.7, "O215–Ga246": 1.71}, "largest_move_of_a_host_atom_angstrom": {"within 5 Å": 0.71, "beyond": 0.37}, "included_correction_for_periodic_images_eV": 0.18, "near_atoms_angstrom": {"Ga246": [-0.27, 0.17, -0.22], "O77": [0.82, -1.05, 0.94], "O80": [1.72, -0.06, 0.33], "O215": [-1.05, 1.21, 0.91], "O97": [-0.35, -0.46, -1.8], "Si161": [-0.21, -2.06, -2.09], "Si150": [-0.3, 2.31, 1.83], "Si143": [2.41, 1.01, 1.53], "O113": [1.17, 1.73, 2.22], "O197": [-1.25, -2.8, -1.06], "Si173": [1.18, -2.67, 1.52], "O112": [1.3, -2.56, -1.87], "O96": [-0.19, -3.36, 1.2], "O240": [-0.24, 3.67, 0.98], "O219": [-1.7, 3.37, -1.24], "Si146": [-1.43, -3.73, 0.24], "O91": [3.22, -0.01, 2.44]}}, "change of HSE06's formation energy in a cell of twice the area, eV": 0.07}, {"charge": "0", "formation_energy_eV": {"HSE06": 6.42, "HISS": 6.81}, "in_HSE06": {"net_spin_moment_mu_B": 1, "atoms": [{"atom": "Ga246", "bonds_angstrom": {"O97": 1.749, "O215": 1.76, "O77": 1.824, "O80": 1.934}, "bond_angles_degrees": [76.6, 109.2, 110.6, 111.9, 115.6, 123.1], "iao_charge": 1.24}, {"atom": "O80", "bonds_angstrom": {"Si143": 1.674, "Ga246": 1.934}, "bond_angles_degrees": [119.4], "iao_charge": -0.55, "iao_charge_in_the_clean_stack": -0.93}], "new_bonds_angstrom": {"O77–Ga246": 1.82, "O80–Ga246": 1.93, "O97–Ga246": 1.75, "O215–Ga246": 1.76}, "largest_move_of_a_host_atom_angstrom": {"within 5 Å": 0.43, "beyond": 0.15}, "hirshfeld_spins": {"O80": 0.64, "O77": 0.24}, "hyperfine_couplings_MHz": [{"atom": "O80", "isotope": "O-17", "isotropic": -45.7, "principal_values": [-267.0, 64.1, 65.9]}, {"atom": "O77", "isotope": "O-17", "isotropic": -68.0, "principal_values": [-154.1, -25.2, -24.6]}, {"atom": "Ga246", "isotope": "Ga-69", "isotropic": -62.4, "principal_values": [-64.3, -62.3, -60.4]}, {"atom": "Si143", "isotope": "Si-29", "isotropic": 25.8, "principal_values": [24.5, 26.3, 26.5]}], "localised_orbitals": [{"eV": 1.48, "spin": "down", "filling": 0.0, "share_on_the_near_atoms": 0.93, "largest_shares": {"O80": 0.61, "O77": 0.23}}], "included_correction_for_periodic_images_eV": 0.0, "near_atoms_angstrom": {"Ga246": [0.0, 0.0, 0.0], "O97": [-0.4, -0.47, -1.64], "O215": [-0.95, 1.16, 0.93], "O77": [0.68, -1.32, 1.06], "O80": [1.88, 0.43, 0.09], "Si161": [-0.24, -2.02, -2.02], "Si150": [-0.29, 2.32, 1.81], "Si143": [2.48, 1.22, 1.44], "O113": [1.26, 1.95, 2.18], "O197": [-1.24, -2.89, -1.06], "Si173": [1.03, -2.82, 1.54], "O112": [1.29, -2.54, -1.89], "O240": [-0.41, 3.7, 1.0], "O219": [-1.79, 3.3, -1.29], "O91": [3.23, 0.1, 2.32], "O96": [-0.16, -3.8, 1.16], "Si146": [-1.46, -3.84, 0.22]}}, "change of HSE06's formation energy in a cell of twice the area, eV": 0.01}, {"charge": "−1", "formation_energy_eV": {"HSE06": 7.13, "HISS": 7.92, "r²SCAN": 6.2}, "in_HSE06": {"net_spin_moment_mu_B": 0, "atoms": [{"atom": "Ga246", "bonds_angstrom": {"O97": 1.787, "O215": 1.802, "O77": 1.81, "O80": 1.818}, "bond_angles_degrees": [104.3, 108.0, 108.2, 109.0, 112.9, 113.9], "iao_charge": 1.21}], "new_bonds_angstrom": {"O77–Ga246": 1.81, "O80–Ga246": 1.82, "O97–Ga246": 1.79, "O215–Ga246": 1.8}, "largest_move_of_a_host_atom_angstrom": {"within 5 Å": 0.31, "beyond": 0.13}, "included_correction_for_periodic_images_eV": 0.16, "near_atoms_angstrom": {"Ga246": [0.26, -0.03, 0.09], "O97": [-0.37, -0.49, -1.52], "O215": [-0.84, 1.05, 1.02], "O77": [0.55, -1.54, 1.04], "O80": [1.89, 0.77, 0.0], "Si161": [-0.25, -2.01, -1.94], "Si150": [-0.24, 2.28, 1.83], "Si143": [2.5, 1.37, 1.33], "O113": [1.34, 2.1, 2.2], "O197": [-1.22, -2.98, -1.06], "O112": [1.28, -2.57, -1.9], "Si173": [0.94, -2.96, 1.55], "O240": [-0.51, 3.65, 1.0], "O91": [3.22, 0.2, 2.24], "O219": [-1.86, 3.26, -1.31], "Si146": [-1.46, -3.92, 0.22], "O96": [-0.17, -4.05, 1.17]}}, "change of HSE06's formation energy in a cell of twice the area, eV": 0.0}], "to_add_to_HSE06's_formation_energies_eV": {"with Si from amorphous SiO₂ that is in equilibrium with the element O": -8.58}, "charges_tried_and_not_held": {"r²SCAN": {"+1": "a hole lay in the stack's own filled states, wholly or in part", "0": "a hole lay in the stack's own filled states, wholly or in part"}}, "agreement_of_the_functionals": {"formation_energies_of_one_sign": "3 of 3"}, "run_times": ["r²SCAN relaxation in our DFT code, 11 runs (245 atoms): 102 to 1,810 s each on 16 vCPUs (AMD EPYC, Intel Xeon).", "search of the defect's forms with the learned potential PET-MAD, 2 runs (245 atoms): 139 to 283 s each on 16 vCPUs (AMD EPYC, Intel Xeon).", "r²SCAN single point with a search for lower states in our DFT code, 2 runs (245 atoms): 126 to 327 s each on 16 vCPUs (AMD EPYC, Intel Xeon).", "r²SCAN rough single points on the proposed forms in our DFT code, 4 runs (245 atoms): 53 to 206 s each on 16 vCPUs (AMD EPYC, Intel Xeon).", "relaxations with a learned potential, and not DFT, 2 runs (245 atoms): 7 to 8 s each on one shared H100.", "HSE06 relaxation in our DFT code (245 atoms): 22 s on one H200.", "HSE06 single point with a search for lower states in our DFT code (245 atoms): 39 s on one H200.", "HSE06 relaxation in our DFT code (245 atoms): 421 s on 16 vCPUs (Intel Xeon).", "HSE06 relaxation in our DFT code, 6 runs (245 to 490 atoms): 27 to 96 s each on one H100.", "HSE06 single point with a search for lower states in our DFT code, 5 runs (245 atoms): 36 to 177 s each on one H100.", "HISS single point with a search for lower states in our DFT code, 3 runs (245 atoms): 52 to 59 s each on one H100.", "HISS single point with a search for lower states in our DFT code (245 atoms): 61 s on one H200.", "TASK single point with a search for lower states in our DFT code, 3 runs (245 atoms): 12 to 18 s each on one H100.", "TASK single point with a search for lower states in our DFT code (245 atoms): 119 s on 16 vCPUs (AMD EPYC)."]}